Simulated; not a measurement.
{"conductor": "RuSi (CsCl type)", "space_group": "Pm-3m (221)", "shape": "a free-standing wire along [111]", "atoms_in_the_bare_cut's_repeat": "Ru12Si12", "nominal_diameter_nm_at_r²SCAN's_lattice": 0.87, "series": ["The wires of RuSi (CsCl type) along [111]", "Conductors' bare wires of about 0.8 nm in diameter"], "about": "The ballistic conductance counts the channels that are open along the current, with the atoms at rest. It's the most that this perfect periodic structure could pass, with ideal contacts, and isn't a resistivity: a real line conducts far less once it's longer than a mean free path, and roughness can scatter its surface's states most.", "method": "Plane-wave PAW DFT in VASP, in r²SCAN, PBEsol, RPBE and PBEsol+SOC, at 450 eV, with the datasets Si and Ru_pv, about 11 Å of vacuum and no dipole correction. The structure is r²SCAN's, and in PBEsol and RPBE it's scaled evenly to that method's own bulk volume, without being relaxed again. PBEsol+SOC adds spin–orbit coupling to PBEsol's converged potential, without further self-consistency. The self-consistent run, which gives the work function, has a Gaussian smearing of 0.06 eV, and k-points that span 60 Å or more. In its fixed potential we took the bands and their slopes at 39 k-points in r²SCAN, on a mesh that is 3 times as fine near the Fermi level. Our own script then continued each level linearly across its cell of that mesh, found the chemical potential at 300 K, and averaged the number of open channels over the electrons' energies. The bulk's values are calculated likewise, along the same direction. The nominal diameter and cross-section are those of a cylinder that holds the conductor's atoms at the bulk's mean volume for an atom. The excess energy is at 0 K, over as much of the bulk crystal as its atoms make. 1 fΩ m² is 10⁻¹⁵ Ω m², and one quantum is 77.5 µS.", "structure_found_by": "Of the round cuts of about this diameter through the crystal, we took the one that breaks the fewest bonds for its girth and keeps near the formula, by a count of bonds and not by DFT. It keeps r²SCAN's bulk lattice along its axis, in the shortest repeat. PBEsol relaxed all its atoms, both as cut and from a shaken start with no symmetry. The shaken one ended no lower, to within 8 meV, so r²SCAN then relaxed the other. Longer repeats and other packings weren't searched, so it needn't be the lowest form, and a real wire might reconstruct or break up. r²SCAN's relaxation has 0.1 eV of smearing, and k-points that span 80 Å or more. With those it also tried a start with parallel moments and one with mixed signs. No moment of 0.1 μB stayed that lowers the cell by 3 meV, so the final runs start with no spin. r²SCAN was also searched again with its final run's settings, from parallel and mixed moments, and the lowest settled state is taken if it's over 3 meV lower, in that method alone and with no further relaxation.", "tests": "Our sums gave free electrons' exact conductance within 1% in one, two and three dimensions, but they can miscount at a node or a small gap, usually upwards, unless the mesh there is very fine. Several metals' bulk conductances are within about 1% of those that a second code, our DFT code, gave by another method, and CoSi's and CuAl2's within 3%. A finer mesh moved most tested bulks' by at most about 1%. In six wires, of Cu, Ru, Mo, NiAl, CoSi and NbAs, a cutoff of 600 eV, 5 Å more vacuum or denser k-points in the self-consistent run moved r²SCAN's conductance by at most 1.3%, its excess energy by 0.2% and its work function by 0.09 eV (2%). Two other settings matter more. ", "lab_check": "The conductance hasn't been checked against measurements. The work functions missed our check, on 24 clean faces of ten elements, in films of 1.5 nm or more, against Derry, Kern and Worth's recommended values (as arXiv:1902.07811 quotes them). On average r²SCAN's were 0.28 eV (5.9%) off, PBEsol's 0.20 eV (4.2%) and RPBE's 0.41 eV (8.7%), mostly too low, where our mark was 5%. Their changes between faces were 38 to 43% off, against a mark of 35%, though about 89% had the right sign.", "results": {"r²SCAN": {"ballistic_conductance_along": {"[111]": {"in_quanta_of_2e2_over_h": 6.96, "per_area_of_the_cross_section_per_fOhm_m2": 0.915, "the_bulk's_per_fOhm_m2": 0.435, "over_the_bulk's": 2.1, "quanta_with_the_chemical_potential_shifted_by_eV": {"-0.2": 6.0, "-0.1": 6.91, "+0.1": 6.47, "+0.2": 6.96}, "conductivity_over_the_bulk's_if_all_states_had_one_lifetime": 0.804}}, "density_of_states_at_the_chemical_potential_per_eV_and_atom_of_the_conductor": 0.568, "the_bulk's_density_of_states": 0.118, "work_function_eV": 4.59, "excess_energy_eV_per_atom": 0.785, "excess_energy_per_nominal_surface_J_m2": 2.2}, "PBEsol": {"lengths_scaled_by": 0.9982, "ballistic_conductance_along": {"[111]": {"in_quanta_of_2e2_over_h": 6.91, "per_area_of_the_cross_section_per_fOhm_m2": 0.912, "the_bulk's_per_fOhm_m2": 0.456, "over_the_bulk's": 2.0, "quanta_with_the_chemical_potential_shifted_by_eV": {"-0.2": 5.3, "-0.1": 6.58, "+0.1": 6.65, "+0.2": 6.34}, "conductivity_over_the_bulk's_if_all_states_had_one_lifetime": 0.681}}, "density_of_states_at_the_chemical_potential_per_eV_and_atom_of_the_conductor": 0.716, "the_bulk's_density_of_states": 0.129, "work_function_eV": 4.68, "excess_energy_eV_per_atom": 0.865, "excess_energy_per_nominal_surface_J_m2": 2.43}, "RPBE": {"lengths_scaled_by": 1.011, "ballistic_conductance_along": {"[111]": {"in_quanta_of_2e2_over_h": 6.85, "per_area_of_the_cross_section_per_fOhm_m2": 0.881, "the_bulk's_per_fOhm_m2": 0.445, "over_the_bulk's": 1.98, "quanta_with_the_chemical_potential_shifted_by_eV": {"-0.2": 5.21, "-0.1": 6.67, "+0.1": 6.53, "+0.2": 6.29}, "conductivity_over_the_bulk's_if_all_states_had_one_lifetime": 0.687}}, "density_of_states_at_the_chemical_potential_per_eV_and_atom_of_the_conductor": 0.74, "the_bulk's_density_of_states": 0.135, "work_function_eV": 4.47, "excess_energy_eV_per_atom": 0.676, "excess_energy_per_nominal_surface_J_m2": 1.85}, "PBEsol+SOC": {"lengths_scaled_by": 0.9982, "ballistic_conductance_along": {"[111]": {"in_quanta_of_2e2_over_h": 6.87, "per_area_of_the_cross_section_per_fOhm_m2": 0.907, "the_bulk's_per_fOhm_m2": 0.434, "over_the_bulk's": 2.09, "quanta_with_the_chemical_potential_shifted_by_eV": {"-0.2": 5.23, "-0.1": 6.35, "+0.1": 6.54, "+0.2": 5.6}, "conductivity_over_the_bulk's_if_all_states_had_one_lifetime": 0.694}}, "density_of_states_at_the_chemical_potential_per_eV_and_atom_of_the_conductor": 0.743, "the_bulk's_density_of_states": 0.129}}, "agreement_on_the_conductance_per_area": {"[111]": {"range_across_methods_as_percent_of_their_mean": 4, "it_is": "above the bulk's in every method"}}, "inside_the_wire": {"about": "In r²SCAN. The shares of the conductance along [111] weigh each state by its projections on the atoms' spheres, which favour d orbitals.", "a_bond_joins_atoms_of_the_ideal_cut_within_A": 3.03, "percent_of_the_bulk's_bonds_lost": 29, "mean_change_in_a_bond's_length_percent": -1.8, "widest_distance_across_between_nuclei_A": 6.9, "percent_of_atoms_that_lost_a_bond": 75, "percent_of_the_conductance_on_those": 90}, "structure_in_r²SCAN": {"repeat_A": [[5.0503, 0.0, 0.0]], "currents'_directions": {"[111]": [1.0, 0.0, 0.0]}, "atoms_A": [["Si", 2.525, 4.575, 6.521], ["Ru", 0.0, 4.575, 6.638], ["Si", 4.209, 3.36, 8.626], ["Ru", 1.684, 3.461, 8.567], ["Si", 0.842, 5.79, 8.626], ["Ru", 3.367, 5.689, 8.567], ["Si", 0.842, 2.17, 6.536], ["Ru", 3.367, 2.267, 6.592], ["Si", 4.209, 6.98, 6.536], ["Ru", 1.684, 6.883, 6.592], ["Si", 4.173, 3.483, 4.591], ["Ru", 1.613, 3.392, 4.632], ["Si", 0.877, 5.667, 4.591], ["Ru", 3.437, 5.758, 4.632], ["Si", 2.525, 4.575, 10.701], ["Ru", 0.0, 4.575, 10.589], ["Si", 2.562, 1.142, 8.646], ["Ru", 0.071, 1.132, 8.545], ["Si", 2.489, 8.008, 8.646], ["Ru", -0.071, 8.018, 8.545], ["Si", 0.805, 2.234, 10.536], ["Ru", 3.296, 2.316, 10.595], ["Si", 4.245, 6.916, 10.536], ["Ru", 1.754, 6.834, 10.595]]}, "run_times": ["r²SCAN relaxation of a bulk crystal, in VASP, 2 runs (2 atoms): 12 to 34 s each on 16 vCPUs (AMD EPYC).", "r²SCAN bands of a bulk crystal, in VASP (2 atoms): 191 s on 16 vCPUs (AMD EPYC).", "PBEsol relaxation of a bulk crystal, in VASP, 2 runs (2 atoms): 7 to 14 s each on 16 vCPUs (Intel Xeon).", "PBEsol bands of a bulk crystal, in VASP (2 atoms): 105 s on 16 vCPUs (Intel Xeon).", "RPBE relaxation of a bulk crystal, in VASP, 2 runs (2 atoms): 9 to 11 s each on 16 vCPUs (AMD EPYC).", "RPBE bands of a bulk crystal, in VASP (2 atoms): 84 s on 16 vCPUs (Intel Xeon).", "PBEsol bands with spin–orbit coupling of a bulk crystal, in VASP (2 atoms): 659 s on 16 vCPUs (AMD EPYC).", "PBEsol relaxation of a wire, in VASP, 2 runs (24 atoms): 297 to 321 s each on 32 vCPUs (AMD EPYC).", "r²SCAN relaxation of a wire, in VASP (24 atoms): 465 s on 32 vCPUs (AMD EPYC).", "r²SCAN single point of a wire, in VASP, 4 runs (24 atoms): 375 to 832 s each on 32 vCPUs (AMD EPYC).", "r²SCAN bands of a wire, in VASP (24 atoms): 853 s on 32 vCPUs (AMD EPYC).", "r²SCAN single point of a bulk crystal, in VASP (2 atoms): 64 s on 16 vCPUs (AMD EPYC).", "PBEsol bands of a wire, in VASP (24 atoms): 804 s on 32 vCPUs (AMD EPYC).", "PBEsol single point of a bulk crystal, in VASP (2 atoms): 18 s on 16 vCPUs (Intel Xeon).", "RPBE bands of a wire, in VASP (24 atoms): 506 s on 32 vCPUs (AMD EPYC).", "RPBE single point of a bulk crystal, in VASP (2 atoms): 18 s on 16 vCPUs (AMD EPYC).", "PBEsol bands with spin–orbit coupling of a wire, in VASP (24 atoms): 1,807 s on 32 vCPUs (AMD EPYC)."]}